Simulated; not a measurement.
{"formula": "Y5Cu4Zn", "space_group": "P4/mmm", "property": "relaxed structure and formation energy", "method": {"name": "r²SCAN", "program": "dft", "known_error": "On alloys and other crystals with few anions or none in our tests, it missed measured formation enthalpies by 0.05 eV per atom and volumes by 1.5% on average. Its competing phases and elements may have used any of our builds. Put on one zero, their energies agreed within 0.13 meV per atom in nine of ten, but about one magnetic run in fifty ended in another state."}, "notes": ["A learned potential took the relaxation's first steps, and DFT finished it. No distortion of lower symmetry was looked for, except any that an order of spins or orbitals brings, so the crystal may be unstable against one.", "The hull is built from a list of measured and predicted phases of these elements, in the same method. Most of those were relaxed by a learned potential and then loosely by DFT, which in a few left the potential's cell as it was.", "In our tests the cohesive energies of 22 transition metals missed by 0.4 eV per atom on average, and a compound carries its elements' errors in proportion.", "The states at the Fermi level are averaged over about 0.1 eV.", "A label such as Y1 counts that element's sites, in the structure's order.", "The formation energy is relative to hcp Y (ferromagnetic in r²SCAN, unlike the real metal; the moments lower that metal by about 40 meV per Y atom), fcc Cu and hcp Zn.", "Our list of phases has no other structure of this formula, so none was compared."], "structure": {"cell": {"a": 3.479, "c": 17.455}, "sites": [["Y", "1a", 0, 0, 0], ["Y", "2g", 0, 0, 0.198], ["Y", "2g", 0, 0, 0.3951], ["Cu", "2h", 0.5, 0.5, 0.0983], ["Cu", "2h", 0.5, 0.5, 0.2979], ["Zn", "1d", 0.5, 0.5, 0.5]], "relaxed_in": "r²SCAN", "before_relaxation": {"source": "a calculated one from the Alexandria database", "space_group": "P4/mmm", "cell": {"a": 3.495, "c": 17.584}, "sites": [["Y", "1a", 0, 0, 0], ["Y", "2g", 0, 0, 0.1984], ["Y", "2g", 0, 0, 0.3963], ["Cu", "2h", 0.5, 0.5, 0.0987], ["Cu", "2h", 0.5, 0.5, 0.2985], ["Zn", "1d", 0.5, 0.5, 0.5]]}}, "values": {"formation_energy_eV_per_atom": -0.253, "energy_above_hull_meV_per_atom": 18, "cohesive_energy_eV_per_atom": 4.02, "band_gap_eV": 0.0, "states_at_fermi_level_per_eV_per_atom": 0.56, "unenhanced_sommerfeld_coefficient_mJ_per_K2_per_mol_of_atoms": 1.32, "density_g_per_cm3": 6.01, "volume_Å3_per_atom": 21.13, "magnetic_order": "none", "dimensions_of_bonding": 3, "is_polar": false, "nearest_neighbours_Å": {"Y–Cu": 2.99, "Y–Zn": 3.07}, "neighbours": {"Y1": "8 Cu at 3.00 Å and 6 Y (2 at 3.46 and 4 at 3.48 Å)", "Y2": "8 Cu (4 at 3.01 and 4 at 3.02 Å) and 6 Y (1 at 3.44, 1 at 3.46 and 4 at 3.48 Å)", "Y3": "4 Cu at 2.99 Å, 4 Zn at 3.07 Å and 6 Y (1 at 3.44, 4 at 3.48 and 1 at 3.66 Å)", "Cu1": "8 Y (4 at 3.00 and 4 at 3.01 Å) and 6 Cu (1 at 3.43 and 5 at 3.48 Å)", "Cu2": "8 Y (4 at 2.99 and 4 at 3.02 Å) and 5 Cu at 3.48 Å", "Zn": "8 Y at 3.07 Å"}, "shortest_distances_of_other_pairs_Å": {"Zn–Zn": 3.48, "Cu–Zn": 3.53}, "lowest_mixture_of_other_formulas": [{"formula": "YCu", "space_group": "Pnma", "share_of_atoms": 0.8, "formation_energy_eV_per_atom": -0.242, "structure_is_from": "the Materials Project"}, {"formula": "YZn", "space_group": "Pm-3m", "share_of_atoms": 0.2, "formation_energy_eV_per_atom": -0.385, "structure_is_from": "the Materials Project"}], "energy_above_that_mixture_meV_per_atom": 18}, "notes_on_the_results": {"notes": ["The relaxed crystal is itself among the listed phases, one from Alexandria.", "No lower state came from starting with parallel spins."]}, "run_times": {"relaxation_and_ground_state": ["The learned potential PET-MAD, first guess at the structure, which DFT may not use (10 atoms): 16 s on 4 vCPUs (AMD EPYC).", "r²SCAN single point, 5 runs (10 atoms): from 11 s (144 k-points, light settings) to 20 s (144 k-points, spin-polarised, light settings) on 4 vCPUs (AMD EPYC), summing to 82 s.", "r²SCAN relaxation (10 atoms, 256 k-points, 4 steps): 11 s on 16 vCPUs (AMD EPYC).", "r²SCAN single point with band energies (10 atoms, 256 k-points, bands at 130 k-points): 13 s on 16 vCPUs (AMD EPYC).", "Together these used 13 vCPU-minutes."]}}